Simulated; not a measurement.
{"formula": "Ag2GeS3", "space_group": "Imm2", "property": "phonon spectrum", "method": {"name": "harmonic phonons by finite displacements in r²SCAN", "program": "The DFT code for the forces and phonopy 4.13 for the dynamical matrices, with our own scripts for the force constants, their interpolation and the sums", "known_error": "In our tests of r²SCAN on insulators without moments, the highest optical frequency at Γ, without any longitudinal shift, was typically 1.3% from the measured one (91 crystals) and the entropy at 298 K 1.2% (62), with nine in ten within about 6 and 4%, but one soft polar mode was 30% too low. Those tests had phonopy's usual interpolation, and not this one, which hasn't been tested against measurement. It's least sure for the softest sound waves, which it can make too stiff or too soft, and so for the displacements, above all in layers, chains or molecules."}, "notes": ["The force constants are from frozen waves at 5 distinct wavevectors, on a superlattice that is at least 7 Å across. The softest waves were calculated again with more k-points. One further wave was calculated apart, and the interpolation doesn't use it.", "The sums over the modes are given whether or not the crystal survives to each temperature, and leave out anharmonicity and thermal expansion.", "An instability between the calculated wavevectors could be missed, as could a weak one to a uniform strain.", "The Debye temperature is that of a Debye spectrum with the same mean frequency, and can lie far from the usual one, which rests on the sound waves.", "Wavevectors q are in the reciprocal axes of the conventional cell. After ≡ comes the shortest equivalent one.", "The remaining notes are on the crystal's structure and ground state.", "r²SCAN puts Cu's and Ag's filled d levels too high, so such a compound's gap is typically 0.6 to 1.1 eV too narrow, and can close."], "caution": "Some of these results are doubtful; see the notes after them.", "structure": {"cell": {"a": 3.761, "b": 11.754, "c": 6.039}, "sites": [["Ag", "4d", 0, 0.342, 0], ["Ge", "2a", 0, 0, 0.028], ["S", "2b", 0, 0.5, 0.2902], ["S", "4d", 0, 0.1575, 0.2161]], "relaxed_in": "r²SCAN", "starting_structure": "a calculated one from the Alexandria database"}, "values": {"has_imaginary_modes": null, "highest_frequency_cm-1": 441, "optical_frequencies_at_gamma_cm-1": [22, 53, 65, 67, 113, 134, 180, 191, 216, 221, 242, 256, 320, 396, 418], "frequencies_at_zone_boundary_cm-1": {"q = (0, 0, 1) ≡ (0, 1, 0)": [11, 33, 36, 42, 62, 65, 85, 121, 145, 178, 192, 201, 222, 251, 255, 318, 397, 441], "q = (1/2, 1/2, 0)": [13, 30, 32, 56, 64, 71, 132, 135, 175, 213, 225, 246, 259, 264, 278, 288, 377, 417], "q = (1/2, 0, 1/2)": [17, 28, 48, 53, 60, 69, 126, 129, 184, 199, 229, 237, 259, 264, 276, 290, 376, 416], "q = (0, 1/2, 1/2)": [26, 26, 28, 40, 56, 71, 91, 124, 133, 182, 190, 209, 227, 248, 257, 323, 402, 430]}, "dispersion_cm-1": {"(ζ, 0, 0)": {"ζ = 0": [0, 0, 0, 22, 53, 65, 67, 113, 134, 180, 191, 216, 221, 242, 256, 320, 396, 418], "ζ = 1/4*": [21, 30, 31, 50, 57, 63, 121, 127, 138, 214, 224, 228, 237, 248, 255, 304, 387, 417], "ζ = 1/2*": [17, 29, 30, 59, 64, 70, 131, 134, 175, 213, 227, 245, 259, 264, 278, 288, 377, 417], "ζ = 3/4*": [25, 29, 35, 51, 57, 79, 129, 137, 138, 201, 224, 232, 241, 248, 254, 302, 386, 430], "ζ = 1": [11, 33, 36, 42, 62, 65, 85, 121, 145, 178, 192, 201, 222, 251, 255, 318, 397, 441]}, "(0, ζ, 0)": {"ζ = 0": [0, 0, 0, 22, 53, 65, 67, 113, 134, 180, 191, 216, 221, 242, 256, 320, 396, 418], "ζ = 1/4*": [7, 15, 23, 26, 52, 67, 68, 113, 136, 180, 191, 214, 222, 242, 257, 320, 396, 422], "ζ = 1/2*": [10, 26, 28, 41, 54, 66, 74, 116, 141, 179, 192, 208, 222, 244, 257, 319, 396, 430], "ζ = 3/4*": [11, 31, 33, 42, 60, 65, 81, 120, 144, 178, 192, 203, 222, 248, 256, 318, 397, 438], "ζ = 1": [11, 33, 36, 42, 62, 65, 85, 121, 145, 178, 192, 201, 222, 251, 255, 318, 397, 441]}, "(0, 0, ζ)": {"ζ = 0": [0, 0, 0, 22, 53, 65, 67, 113, 134, 180, 191, 216, 221, 242, 256, 320, 396, 418], "ζ = 1/4*": [21, 23, 25, 48, 57, 59, 70, 122, 130, 184, 188, 212, 224, 246, 255, 322, 398, 422], "ζ = 1/2*": [26, 28, 29, 46, 50, 71, 91, 124, 133, 182, 190, 209, 227, 250, 255, 322, 402, 430], "ζ = 3/4*": [19, 31, 33, 43, 53, 68, 90, 129, 138, 179, 192, 205, 225, 250, 255, 319, 400, 437], "ζ = 1": [11, 33, 36, 42, 62, 65, 85, 121, 145, 178, 192, 201, 222, 251, 255, 318, 397, 441]}}, "density_of_states": {"bin_width_cm-1": 25, "percent_of_modes": [6, 14, 12, 3, 3, 9, 2, 5, 7, 13, 8, 3, 3, 0, 0, 5, 4, 2]}, "mean_frequency_cm-1": 176, "mean_frequency_by_element_cm-1": {"Ag": 65, "Ge": 191, "S": 245}, "debye_temperature_of_the_mean_frequency_K": 337, "widest_gap_cm-1": 53, "branch_groups": [{"branches": 15, "range_cm-1": [0, 278], "kinetic_energy_percent": {"S": 44, "Ag": 40, "Ge": 16}}, {"branches": 1, "range_cm-1": [288, 323], "kinetic_energy_percent": {"S": 87, "Ge": 12}}, {"branches": 1, "range_cm-1": [376, 402], "kinetic_energy_percent": {"S": 82, "Ge": 18}}, {"branches": 1, "range_cm-1": [415, 441], "kinetic_energy_percent": {"S": 64, "Ge": 36}}], "zero_point_energy_meV_per_atom": 32.7, "vibrational_free_energy_meV_per_atom": {"50 K": 31, "100 K": 24, "200 K": 0, "298 K": -35, "600 K": -184, "1000 K": -440}, "vibrational_entropy_J_per_K_mol_atoms": {"50 K": 8.4, "100 K": 16.8, "200 K": 29.5, "298 K": 38.4, "600 K": 55.0, "1000 K": 67.6}, "isochoric_heat_capacity_J_per_K_mol_atoms": {"50 K": 9.2, "100 K": 15.3, "200 K": 21.1, "298 K": 23.0, "600 K": 24.4, "1000 K": 24.8}, "isochoric_specific_heat_at_298_K_J_per_g_K": 0.359, "mean_on_site_force_constant_N_per_m": {"Ag": 45, "Ge": 218, "S": 130}, "rms_displacement_along_one_axis_at_298_K_Å": null, "rms_displacement_along_one_axis_at_0_K_Å": null, "rms_displacement_by_axis_at_298_K_Å": null}, "measured": ["Measured on Ag2GeS3 (Cmc21): standard entropy 239.1 J/(mol K) (298 K, EMF)."], "ground_state": {"method": "r²SCAN", "program": "dft", "energy_above_hull_meV_per_atom": 28, "magnetic_order": "none"}, "notes_on_the_results": {"notes": ["For the interpolation, each force constant is shared among its pair's periodic images, with weights that fall as the seventh power of their distance, and the shares are then adjusted to meet Born and Huang's conditions of rotational invariance and zero stress. That leaves the modes at the superlattice's own wavevectors as they were calculated.", "Calculated apart, the lowest mode is 17 cm⁻¹ at q = (1/6, 1/6, 0), where the interpolation gives 18.", "With so small a gap the electrons are smeared by 0.15 eV, as a metal's are, which can put some of them across it.", "The band gap in r²SCAN is too small for Born charges, so the LO–TO splitting is left out near Γ, and the top of each band of modes may be too low. So may the highest frequency, and any gap between the bands may be too wide or not be real.", "The zone's boundary is listed only where a wave doubles the cell. The softest mode there has 75% of its kinetic energy on Ag and 18% on S, and moves the atoms mostly along a. Ag moves furthest.", "A mode at Γ or on the zone's boundary is too soft, beside the calculation's noise, to be sure of its frequency or that it's real, so the displacements are unsettled and may be far off, and the sums at 50 to 200 K are less sure than the rest.", "The dispersion's lines are in the reciprocal axes of the conventional cell, and run from Γ up to the wave that doubles the primitive cell. A point with * is interpolated, which is least sure for the lowest branches, and can make a real mode imaginary, or an imaginary one real. On a superlattice under 10 Å across, a low mode with * can be off by half or more, as one was in our test of HfVGe. Without the LO–TO splitting, its longitudinal modes may be too low at ζ = 0, and any interpolated point is less sure.", "The remaining notes are on the crystal's structure and ground state.", "The crystal lies 28 meV per atom above another structure of this formula, one from our own calculations in space group Cc.", "Another structure of this formula, one from the Materials Project in space group Cmc2_1, lies 22 meV per atom below the crystal."]}, "run_times": {"this_property": ["r²SCAN single point, 2 runs (6 atoms, 768 k-points): 36 to 46 s each on 4 vCPUs (AMD EPYC).", "r²SCAN single point, 96 runs: from 14 s (6 atoms, 768 k-points) to 2.8 min (36 atoms, 128 k-points) on 16 vCPUs (AMD EPYC), summing to 79 min.", "phonopy, phonon spectrum and thermal properties from given force constants (6 atoms): 1 s on 4 vCPUs (AMD EPYC).", "phonopy, phonon spectrum and thermal properties from given force constants (6 atoms): 1 s on 1 vCPU (Intel Xeon).", "phonopy, phonon density of states from given force constants (6 atoms): 1 s on 1 vCPU (Intel Xeon).", "phonopy, phonon dispersion from given force constants (6 atoms): 1 s on 1 vCPU (Intel Xeon).", "Together these used 21 vCPU-hours."]}}